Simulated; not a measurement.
{"formula": "In7AlSb8", "space_group": "F-43m", "property": "surface energy and band edges", "of": {"face": "(1 0 0)", "termination": "half a plane of In, with 4 Sb at 1.65 Å beneath it as cut"}, "method": {"name": "r²SCAN+rVV10 on a slab, with HSE06 for the band edges that are marked so", "program": "dft", "known_error": "In our tests on ten faces, ionisation energies were on average 0.4 eV off in HSE06 and 0.8 in r²SCAN, and up to 1.1 and 1.7 too low (MgO), and seven faces' affinities 0.3 and 0.4 eV off on average, and up to 0.9 and 1.2; the surface energy is untested."}, "notes": ["The cut leaves half of one plane on each side, and a face that ends in a whole plane can have very different values.", "The cut breaks 9.5 In–Sb (2.81 to 2.83 Å) bonds per nm², for the two new faces together.", "The slab is bare and stoichiometric. A learned potential (PET-OMat) chose its cut and starting positions, from which r²SCAN+rVV10 relaxed it, with its middle held. A reconstruction may have been missed.", "The remaining notes are on the crystal's structure and ground state.", "The ground state's two gaps alone don't show whether spin–orbit coupling has inverted the bands.", "With spin–orbit coupling a gap in r²SCAN+rVV10 is usually too narrow, unless the bands are inverted, so it needn't be nearer the real one than the gap without."], "caution": "Some of these results are doubtful; see the notes after them.", "structure": {"cell": {"a": 12.947}, "sites": [["In", "4a", 0, 0, 0], ["In", "24g", 0.0008, 0.25, 0.25], ["Al", "4b", 0.5, 0.5, 0.5], ["Sb", "16e", 0.3792, 0.3792, 0.3792], ["Sb", "16e", 0.875, 0.875, 0.875]], "relaxed_in": "r²SCAN+rVV10", "starting_structure": "an ordered model of a disordered alloy, made by putting other elements into a structure from the Materials Project or the Crystallography Open Database and relaxing it with the learned potential PET-OMat", "slab": {"atoms": 48, "thickness_A": 19.4, "surface_cell": {"a": 9.15, "b": 9.15, "gamma": 90.0}}}, "values": {"surface_energy_J_per_m2": 0.69, "ionisation_energy_eV": 4.52, "electron_affinity_eV": 4.19, "ionisation_energy_hse06_eV": 4.62, "electron_affinity_hse06_eV": 4.03, "gap_at_face_eV": 0.34, "tensile_surface_stress_averaged_over_directions_N_per_m": 0.4, "outer_atoms_move_out_from_slab_middle_A": {"In": -1.41}}, "ground_state": {"method": "r²SCAN+rVV10", "program": "dft", "energy_above_hull_meV_per_atom": 5, "magnetic_order": "none"}, "notes_on_the_results": {"notes": ["Relaxing moves In atoms by up to 1.4 Å, so the values are of a face that has rearranged, and may no longer end as it was cut.", "The values leave out spin–orbit coupling, which takes the crystal's gap from 0.34 to 0.12 eV, and can move both band edges. If it inverts the bands, the real face may have states that cross the gap.", "The remaining notes are on the crystal's structure and ground state.", "In r²SCAN+rVV10, a gap as narrow as this crystal's is often half the real one, or less."]}, "run_times": {"this_property": ["The learned potential PET-OMat, first guess at the structure, which DFT may not use (16 atoms): 7 s on 4 vCPUs (Intel Xeon).", "The learned potential PET-OMat, screening and relaxations of candidate slabs, 4 runs (at most 128 atoms): from 96 s (1 face) to 4.3 min (7 faces) on 16 vCPUs, summing to 9.2 min.", "r²SCAN+rVV10 single point, 19 runs: from 24 s (48 atoms, 4 k-points, cell with vacuum) to 9.6 min (96 atoms, 24 k-points, cell with vacuum) on 16 vCPUs, summing to 51 min.", "r²SCAN+rVV10 single point, 5 runs: from 34 s (32 atoms, 4 k-points, cell with vacuum) to 66 s (16 atoms, 96 k-points) on 4 vCPUs (AMD EPYC), summing to 4.4 min.", "r²SCAN+rVV10 relaxation in a fixed cell, 4 runs (cell with vacuum): from 21 s (32 atoms, 9 k-points, 4 steps) to 2.7 min (80 atoms, 6 k-points, 6 steps) on 16 vCPUs (AMD EPYC), summing to 4.8 min.", "r²SCAN+rVV10 single point with band energies, 2 runs (cell with vacuum): 58 s (48 atoms, 16 k-points, bands at 8 k-points) and 3.9 min (80 atoms, 12 k-points, bands at 12 k-points) on 16 vCPUs (AMD EPYC).", "r²SCAN+rVV10 single point with band energies, 2 runs (16 atoms, bands at 1 k-point): 13 s (3×3×3 k-mesh) and 19 s (4×4×4 k-mesh) on 4 vCPUs (AMD EPYC).", "HSE06 single point (16 atoms, 3×3×3 k-mesh): 22 s on 16 vCPUs (Intel Xeon).", "HSE06 single point (48 atoms, 4 k-points, cell with vacuum): 37 min on 32 vCPUs (AMD EPYC).", "HSE06 single point (32 atoms, 4 k-points, cell with vacuum): 13 min on 16 vCPUs (AMD EPYC).", "Together these used 42 vCPU-hours.", "These runs were for 6 cuts of its faces together."]}}